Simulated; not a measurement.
{"formula": "Al2Si4O11", "space_group": "P-1", "property": "core-level binding energy in X-ray photoemission", "of": {"line": "O 1s"}, "method": {"name": "HSE06 without the valence electrons' spin–orbit coupling, with a core electron taken out of one atom in a supercell of 68 atoms, and the valence electrons relaxed (ΔSCF)", "program": "dft", "known_error": "In our tests without moments, this calculation in HSE06 missed 25 measured lines of B to Ti by 0.45 eV on average, mostly on the low side."}, "notes": ["The hole leaves the supercell charged. The DFT code adds 0.92 eV for its periodic images, with the electrons' permittivity of 2.3 to 2.4 that it gives in r²SCAN.", "Counted from the valence band's top, an energy tells as much of that top as of the atom's charge, and a spectrum that is counted from the Fermi level would lie higher.", "The sites of O are numbered as the structure lists them, and a value without a site is the mean over its atoms.", "The energies are the calculation's own, with no measured line to set their scale. In the supercell, the DFT code's search for a lower state of the electrons was off. Satellites, vibrations and surfaces are left out.", "The remaining notes are on the crystal's structure and ground state.", "The gap in r²SCAN+rVV10 is typically 20 to 30% too narrow, by our tests."], "values": {"binding_energy_from_the_valence_band_top_eV": 528.99, "binding_energy_from_the_valence_band_top_by_site_eV": {"O1": 526.51, "O2": 529.34, "O3": 529.05, "O4": 529.35, "O5": 529.4, "O6": 529.04}, "counted_from": "the valence band's top"}, "structure": {"cell": {"a": 5.181, "b": 5.188, "c": 9.363, "alpha": 85.86, "beta": 79.26, "gamma": 61.36}, "sites": [["Al", "2i", 0.1879, 0.1873, -0.0002], ["Si", "2i", 0.2325, 0.5103, 0.7021], ["Si", "2i", 0.4128, 0.137, 0.2993], ["O", "1a", 0, 0, 0], ["O", "2i", 0.0612, 0.2811, 0.3687], ["O", "2i", 0.1163, 0.4895, 0.8749], ["O", "2i", 0.3998, 0.1813, 0.6319], ["O", "2i", 0.4612, 0.6431, 0.6755], ["O", "2i", 0.449, 0.0757, 0.1259]], "relaxed_in": "r²SCAN+rVV10", "starting_structure": "a measured one from the Crystallography Open Database"}, "ground_state": {"method": "r²SCAN+rVV10", "program": "dft", "energy_above_hull_meV_per_atom": 55, "magnetic_order": "none"}, "notes_on_the_results": {"notes": ["The same calculation in plain r²SCAN gives a mean of 530.51 eV. Part of that difference is the core's own, and alike in all of the element's crystals."]}, "run_times": {"this_property": ["HSE06 single point (17 atoms, 32 k-points): 41 s on 16 vCPUs (AMD EPYC).", "r²SCAN DFPT permittivity and Born charges with their ground state (17 atoms, 60 k-points): 35 s on 16 vCPUs (AMD EPYC).", "pydefect, image-charge correction: 2 s on 4 vCPUs (AMD EPYC).", "HSE06 ΔSCF core-level binding energy from a ground state and a spin-polarised core-hole run, 6 runs (68 atoms, 8 k-points): 6.9 to 18 min each on 32 vCPUs (AMD EPYC), summing to 64 min.", "r²SCAN+rVV10 single point (17 atoms, 32 k-points): 7 s on 4 vCPUs (AMD EPYC).", "r²SCAN single point (17 atoms, 32 k-points): 4 s on 4 vCPUs (AMD EPYC).", "r²SCAN ΔSCF core-level binding energy from a ground state and a spin-polarised core-hole run, 6 runs (68 atoms, 8 k-points): 28 to 40 s each on 16 vCPUs (AMD EPYC), summing to 3.6 min.", "Together these used 35 vCPU-hours."]}}